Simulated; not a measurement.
{"formula": "BaSn2S5", "space_group": "Pccn", "property": "surface energy and band edges", "of": {"face": "(0 1 1)", "termination": "S, with S at 0.16 Å and S at 0.60 Å beneath it as cut"}, "method": {"name": "r²SCAN+rVV10 on a slab, with HSE06 for the band edges that are marked so", "program": "dft", "known_error": "In our tests on ten faces, ionisation energies were on average 0.4 eV off in HSE06 and 0.8 in r²SCAN, and up to 1.1 and 1.7 too low (MgO), and seven faces' affinities 0.3 and 0.4 eV off on average, and up to 0.9 and 1.2; the surface energy is untested."}, "notes": ["The band edges are the crystal's own, and leave out the face's states in the gap.", "The cut breaks 7.7 Ba–S (3.20 to 3.54 Å) and 1.9 Sn–S (2.50 Å) bonds per nm², for the two new faces together.", "The slab is bare and stoichiometric. A learned potential (PET-OMat) chose its cut and starting positions, from which r²SCAN+rVV10 relaxed it, with its middle held. A reconstruction may have been missed.", "The values leave out spin–orbit coupling.", "The remaining notes are on the crystal's structure and ground state.", "The gap in r²SCAN+rVV10 is typically 20 to 30% too narrow, by our tests."], "values": {"surface_energy_J_per_m2": 0.49, "ionisation_energy_eV": 6.28, "electron_affinity_eV": 4.31, "ionisation_energy_hse06_eV": 6.62, "electron_affinity_hse06_eV": 4.12, "gap_at_face_eV": 1.36, "filled_surface_states_above_valence_top_eV": 0.6, "tensile_surface_stress_averaged_over_directions_N_per_m": 0.6, "outer_atoms_move_out_from_slab_middle_A": {"S": 0.05}}, "structure": {"cell": {"a": 6.673, "b": 10.693, "c": 11.352}, "sites": [["Ba", "4c", 0.25, 0.25, 0.1979], ["Sn", "8e", 0.2463, 0.5597, 0.4716], ["S", "4d", 0.25, 0.75, 0.3438], ["S", "8e", 0.0499, 0.5287, 0.6505], ["S", "8e", 0.0708, 0.1357, 0.4364]], "relaxed_in": "r²SCAN+rVV10", "starting_structure": "a measured one from the Crystallography Open Database", "slab": {"atoms": 96, "thickness_A": 23.4, "surface_cell": {"a": 6.67, "b": 15.6, "gamma": 90.0}}}, "ground_state": {"method": "r²SCAN+rVV10", "program": "dft", "energy_above_hull_meV_per_atom": 6, "magnetic_order": "none"}, "run_times": {"this_property": ["The learned potential PET-OMat, first guess at the structure, which DFT may not use (32 atoms): 11 s on 4 vCPUs (Intel Xeon).", "The learned potential PET-OMat, screening and relaxations of candidate slabs, 3 runs (at most 128 atoms): from 94 s (1 face) to 10 min (13 faces) on 16 vCPUs (AMD EPYC), summing to 14 min.", "r²SCAN+rVV10 relaxation in a fixed cell, 8 runs (6 k-points, cell with vacuum): from 23 s (32 atoms, 6 steps) to 2.0 min (96 atoms, 8 steps) on 16 vCPUs (AMD EPYC), summing to 6.7 min.", "r²SCAN+rVV10 single point, 6 runs (32 atoms): from 26 s (18 k-points) to 44 s (6 k-points, cell with vacuum) on 4 vCPUs, summing to 3.4 min.", "r²SCAN+rVV10 single point, 13 runs: from 10 s (32 atoms, 24 k-points) to 3.4 min (64 atoms, 45 k-points, cell with vacuum) on 16 vCPUs (AMD EPYC), summing to 9.0 min.", "r²SCAN+rVV10 single point with band energies, 5 runs: from 9 s (32 atoms, 18 k-points, bands at 1 k-point) to 2.7 min (96 atoms, 6 k-points, bands at 14 k-points, cell with vacuum) on 16 vCPUs (AMD EPYC), summing to 6.8 min.", "r²SCAN+rVV10 single point with band energies (32 atoms, 12 k-points, bands at 1 k-point): 23 s on 4 vCPUs (Intel Xeon).", "HSE06 single point with band energies (32 atoms, 12 k-points, bands at 3 k-points): 34 s on 32 vCPUs (AMD EPYC).", "HSE06 single point, 4 runs (cell with vacuum): from 46 s (32 atoms, 4 k-points) to 79 s (64 atoms, 2 k-points) on 16 vCPUs (AMD EPYC), summing to 4.0 min.", "Together these used 11 vCPU-hours.", "These runs were for 5 cuts of its faces together."]}}